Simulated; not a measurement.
{"formula": "CaAg2Ga2", "space_group": "P4/nmm", "property": "orbital make-up of the electronic states", "method": {"name": "r²SCAN, with Löwdin's projections of the states", "program": "our DFT code", "known_error": "In our tests on 61 crystals, our DFT code and VASP agreed within 0.05 eV on a centre and 1 point on a share nine times in ten, but another choice of orbitals often changes a share by 10 to 60% of itself, and typically moves a centre by 0.1 eV, or by 0.3 for an early metal's d and 0.7 for a metal's p."}, "notes": ["Our DFT code projects the states on free atoms' orbitals, made orthogonal by Löwdin's method, and our own script averages over energy, so counts and shares are approximate.", "A shell's centre is the mean energy of the middle 80% of its filled states, over all its element's atoms, and its marks are the means around their 10% and 90% points. Its count includes its share of the bonds, so a formally empty shell has one too.", "Energies are from the Fermi level, and states are counted down to −12 eV, or −17 for Ga 4s and Ga 4p. A shell may have gaps between its marks, so its centre is a mean and needn't be a level. Weight in a distant band can pull a mark far out, and the centre too.", "Densities of states are of both spins, and are converged to about 5%, except beside narrow peaks and in dips. Those at the Fermi level are averaged over about 0.1 eV, so beside a steep edge they take in its tail.", "The rest of the states lies in shells that aren't named, such as most elements' outer s, or in no orbital, as between the atoms. Most metals' empty p shells aren't projected on, so their neighbours' counts and shares take in part of that weight.", "The empty d shell of Ca is projected on for the shares, and not for the counts.", "The d shell of Ca is wide enough to take in part of the neighbours' states, so its weight at the Fermi level can be too high."], "values": {"filled_shells": {"Ag 4d": {"electrons_per_atom": 9.7, "centre_eV": -5.38, "lower_mark_eV": -6.2, "upper_mark_eV": -4.4}, "Ga 4s": {"electrons_per_atom": 1.4, "centre_eV": -6.31, "lower_mark_eV": -8.6, "upper_mark_eV": -1.7}, "Ga 4p": {"electrons_per_atom": 2.6, "centre_eV": -2.59, "lower_mark_eV": -6.4, "upper_mark_eV": -0.3}}, "states_at_the_fermi_level_per_eV_per_atom": 0.44, "mean_states_per_eV_per_atom_in_ranges_from_the_fermi_level": {"−1.5 to 0 eV": 0.41, "−0.3 to 0 eV": 0.43, "0 to 0.3 eV": 0.46, "0 to 1.5 eV": 0.38}, "shares_at_the_fermi_level_percent": {"Ga 4p": 58, "Ca 3d": 20, "Ag 4d": 7, "Ga 4s": 5, "the rest": 11}, "states_at_the_fermi_level_per_eV_per_atom_of_its_element": {"Ca 3d": 0.44, "Ag 4d": 0.075, "Ga 4s": 0.052, "Ga 4p": 0.64}}, "structure": {"origin_choice": 2, "cell": {"a": 4.282, "c": 11.179}, "sites": [["Ca", "2c", 0.25, 0.25, 0.2507], ["Ag", "2a", 0.75, 0.25, 0], ["Ag", "2c", 0.25, 0.25, 0.6378], ["Ga", "2b", 0.75, 0.25, 0.5], ["Ga", "2c", 0.25, 0.25, 0.8641]], "relaxed_in": "r²SCAN", "starting_structure": "a calculated one from the Alexandria database"}, "ground_state": {"method": "r²SCAN", "program": "our DFT code", "energy_above_hull_meV_per_atom": 76, "magnetic_order": "none"}, "notes_on_the_results": {"notes": ["Within 1.5 eV of the Fermi level the density of states, per eV and atom and averaged over about 0.1 eV, is highest (0.49) at −0.45 eV. Within 1.5 eV of the Fermi level it is lowest (0.31) at +1.25 eV."]}, "run_times": {"this_property": ["Our DFT code, r²SCAN single point with density of states, 2 runs (10 atoms, 256 k-points, 1,350-point k-mesh for the density of states): 14 to 36 s each on 16 vCPUs.", "Of these, the runs added for the analysis of the shells (methods run: r²SCAN) used 3.7 vCPU-minutes.", "Of these, the runs added for the analysis of the Fermi level (methods run: r²SCAN) used 9.6 vCPU-minutes.", "A calculation may also rest on runs that weren't added for it."]}}